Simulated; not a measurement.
{"formula": "MoO3", "space_group": "Pnma", "property": "the electronic and static permittivities, Born charges and optical vibrations at Γ", "method": {"name": "the dielectric response, starting from the crystal as relaxed in PBE", "program": "our DFT code", "run_in": "PBE", "as_run": ["Our DFT code calculated the response to a field and the vibrations at Γ by perturbation theory in PBE, for the relaxed crystal."], "by_quantity": ["birefringence: PBE, of the electrons alone, at long wavelengths; in size", "refractive index: PBE, of the electrons alone, at long wavelengths"], "in_general": "Perturbation theory gives the electronic permittivity and, except in most magnets, the Born charges. Where it can't take the ground state's functional, another stands in. Harmonic vibrations give the ions' part. Against measurements, r²SCAN's electronic permittivity was typically 5% off (HSE06's 2%), at worst 31% high or 66% low, and the top frequency 3%. Across 120 crystals, r²SCAN's static permittivity was typically 4% off below 20, and 21% above. Our DFT code gives the electrons' response and force constants. A repeat uses VASP. Our own scripts take slopes where runs give only forces or Berry phases, impose symmetry and sum rules, find the modes, and apply Gonze and Lee's formulas."}, "notes": ["Our DFT code calculated the response to a field and the vibrations at Γ by perturbation theory in PBE, for the relaxed crystal."], "caution": "Some of these results are doubtful; see the notes after them.", "structure": {"cell": {"a": 16.795, "b": 3.68, "c": 3.94}, "sites": [["Mo", "4c", 0.0901, 0.25, 0.0728], ["O", "4c", 0.0771, 0.25, 0.5154], ["O", "4c", 0.1896, 0.25, 0.0319], ["O", "4c", 0.443, 0.25, 0.4974]], "relaxed_in": "PBE", "starting_structure": "a measured one from the Crystallography Open Database"}, "values": {"electronic_permittivity": 4.47, "static_permittivity": 13.9, "refractive_index": 2.115, "birefringence": 0.551, "lowest_optical_vibration_at_Γ_in_cm⁻¹": 15, "highest_vibration_at_Γ_without_the_longitudinal_shift_in_cm⁻¹": 1024, "highest_vibration_at_Γ_with_the_longitudinal_shift_in_cm⁻¹": 1024}, "notes_on_the_results": {"notes": ["Electronic permittivity ε∞, with the ions held: 3.18 along a, 5.44 along b and 4.80 along c, with a mean of 4.47. Well below the gap and above the vibrations, the mean gives a refractive index of 2.115, and the birefringence is 0.551. Light that passes straight through the layers has indices of 2.191 and 2.333, which differ by 0.142.", "Born charges in e, as means over directions: Mo +5.94 (principal values +3.42, +6.61 and +7.79), O1 −2.16 (principal values −4.86, −1.19 and −0.45), O2 −0.96 (principal values −1.86, −0.53 and −0.50), O3 −2.81 (principal values −6.11, −1.40 and −0.93).", "Static permittivity, with the ions free and the cell held: 4.15 along a, 28.0 along b and 9.62 along c, with a mean of 13.9. For a field straight across the layers it is 4.15. Of the 9.45 that the ions add to the mean, 3.91 comes from the vibration at 258 cm⁻¹ (kinetic energy 70% O and 30% Mo), 1.94 from that at 514 cm⁻¹ (97% O) and 1.65 from that at 178 cm⁻¹ (100% O). The polar vibrations' mean frequency, weighted by what each adds and taken over inverse squares, is 272 cm⁻¹. That leaves out those under 178 cm⁻¹, which together add under 0.01.", "Optical vibrations at Γ, without the longitudinal shift, run from 15 to 1024 cm⁻¹, and number 45. The lowest one's kinetic energy is 67% Mo and 33% O, and the highest one's 85% O and 15% Mo. With the field that a long polar wave brings, the highest frequency in any direction is 1024 cm⁻¹.", "The lowest frequency is too near zero to tell whether the crystal would distort, since for such a vibration a real one under 20 cm⁻¹ can't be told from an imaginary one."], "on_the_method": {"caveats": ["The lowest frequency is too near zero to tell whether the crystal would distort, since for such a vibration a real one under 20 cm⁻¹ can't be told from an imaginary one."]}}, "run_times": {"this_calculation": ["Our DFT code, PBE DFPT Γ-point phonons, permittivity and Born charges with their ground state (16 atoms, 64 k-points, 128-point k-mesh for the field's response in a reduced basis): 67 s on 16 vCPUs (AMD EPYC)."]}}